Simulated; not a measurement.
{"formula": "SrSnS2", "space_group": "P2_1/c", "property": "refractive index and optical absorption", "method": {"name": "r²SCAN+rVV10 by independent particles, moved to HSE06's gap, without excitons, local fields, phonons or spin–orbit coupling", "program": "dft", "known_error": "In our tests on 54 crystals with direct gaps over 1.2 eV, it missed the refractive index measured below the gap by 3% on average, while Abbe numbers were about a quarter too high, and absorption near the edge was often only half the measured."}, "notes": ["The onsets share the error of HSE06's gap. In our tests on 150 semiconductors to which it gave 1 to 4 eV, HSE06 missed the measured gap by 0.3 eV on average, and was up to about 1 eV too narrow in ionic ones.", "Coordinates of k are in the reciprocal axes of the conventional cell.", "The remaining notes are on the crystal's structure and ground state.", "The gap in r²SCAN+rVV10 is typically 20 to 30% too narrow, by our tests."], "caution": "Some of these results are doubtful; see the notes after them.", "values": {"refractive_index_at_long_wavelengths": 2.76, "electronic_permittivity": 7.61, "refractive_index_at_589_nm": 3.38, "refractive_index_at_589_nm_by_polarisation": {"at 16° from a": 3.21, "at 10° from c": 3.4, "along b": 3.53}, "birefringence_at_long_wavelengths": 0.066, "birefringence_at_589_nm": 0.322, "abbe_number": null, "onset_of_direct_absorption_at_1_per_μm_eV": 2.04, "onset_above_band_gap_eV": 0.2, "onset_of_direct_absorption_at_10_per_μm_eV": 2.43, "direct_absorption_at_589_nm_per_μm": 3.0, "efficiency_of_an_ideal_solar_cell_0.5_μm_thick_by_direct_absorption_percent": 19.4}, "structure": {"cell": {"a": 5.94, "b": 11.751, "c": 5.986, "beta": 95.4}, "sites": [["Sr", "4e", 0.0451, 0.1226, 0.2617], ["Sn", "4e", 0.4688, 0.6265, 0.7041], ["S", "4e", 0.097, 0.1236, 0.7663], ["S", "4e", 0.4479, 0.6543, 0.1357]], "relaxed_in": "r²SCAN+rVV10", "starting_structure": "a calculated one from the Open Quantum Materials Database"}, "ground_state": {"method": "r²SCAN+rVV10", "program": "dft", "energy_above_hull_meV_per_atom": 0, "magnetic_order": "none"}, "notes_on_the_results": {"notes": ["Every transition is moved up by 0.28 eV, which makes the least direct gap 2.01 eV, as in HSE06. The band gap in HSE06 is 1.84 eV, and without phonons nothing is absorbed between the two.", "The transition across r²SCAN+rVV10's least direct gap, at a point near k = (0.5, 0, −0.36), is allowed: its Kane energy 2|p|²/m is 1.49 eV, as a mean over polarisations. Another strong transition lies only 0.11 eV higher, and isn't counted.", "Some polarisation reaches 1 per μm at 2.01 eV, and at 2.36 eV all of them do, a spread of 0.34 eV. The first polarisation lies perpendicular to the ab plane and the last perpendicular to the bc plane, 88° apart.", "Up to 9 eV, the mean ε₂, smoothed, has peaks of 9.2 at 3.3 eV and 9.0 at 4.6 eV.", "Light of 589 nm lies above the direct gap, so the index there is the real part of a complex one, which we haven't tested and which can change fast with the wavelength. The mean index rises by 0.3641 from 656 to 486 nm, for an Abbe number of 6.6, which doesn't count, since the crystal absorbs at or near those wavelengths.", "Sunlight (AM1.5G) offers 18.4 mA/cm² above the band gap of 1.84 eV, of which a film 500 nm thick on a mirror, with no reflection at its front, absorbs 13.7 by direct transitions. With only the radiative loss of a perfect absorber with that gap, a film's efficiency would be 19.4%.", "Spin–orbit coupling, which is left out, narrows the least direct gap by 0.06 eV, and may move the onsets by as much."]}, "run_times": {"this_property": ["HSE06 single point with band energies (16 atoms, 24 k-points, bands at 4 k-points): 33 s on 16 vCPUs (AMD EPYC).", "r²SCAN+rVV10 single point with independent-particle optics, 2 runs (16 atoms, 48 k-points): 39 s (1 k-point for the optics, 49 empty bands) and 15 min (96 empty bands) on 4 vCPUs (AMD EPYC).", "Together these used 71 vCPU-minutes."]}}